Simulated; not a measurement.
{"formula": "C2H10As2N2O4", "space_group": "C2/c", "property": "point defect", "of": {"defect": "H vacancy", "site": ["H", "8f", 0.1517, 0.1881, 0.9489]}, "method": {"name": "DD-RSH-CAM supercell at one k-point, with the atoms held where r²SCAN+rVV10 left them after a search in PBEsol, and corrected for its size", "program": "VASP 6.6.1, with our DFT code for the band gap and the permittivities, and pydefect 0.10.1 for the correction"}, "notes": ["In our tests on nine oxides of Zn, Cd or main-group metals, DD-RSH-CAM's gap was always wider than the measured one, by 0.7 eV on average. So this gap may be too wide, and levels may lie nearer one edge or both than is given.", "The remaining notes are on the crystal's structure and ground state.", "The gap in r²SCAN+rVV10 is typically 20 to 30% too narrow, by our tests."], "caution": "Some of these results are doubtful; see the notes after them.", "structure": {"cell": {"a": 17.807, "b": 4.656, "c": 12.819, "beta": 133.5}, "sites": [["C", "8f", 0.0412, 0.0017, 0.2473], ["H", "8f", 0.034, 0.1871, 0.6904], ["H", "8f", 0.0343, 0.193, 0.1918], ["H", "8f", 0.1514, 0.1834, 0.451], ["H", "8f", 0.1517, 0.1881, 0.9489], ["H", "8f", 0.2048, 0.0024, 0.401], ["As", "8f", 0.1661, 0.4746, 0.1547], ["O", "8f", 0.1612, 0.4979, 0.5163], ["O", "8f", 0.2008, 0.0973, 0.1981], ["N", "8f", 0.1438, -0.0003, 0.3956]], "relaxed_in": "r²SCAN+rVV10", "starting_structure": "a measured one from the Crystallography Open Database"}, "values": {"host_band_gap_eV": 6.62, "stable_charges": [1, -1], "further_charges_may_be_stable": true, "transition_levels": [{"charges": "+1/-1", "above_valence_band_eV": 2.32, "below_conduction_band_eV": 4.3}]}, "ground_state": {"method": "r²SCAN+rVV10", "program": "our DFT code", "energy_above_hull_meV_per_atom": 93, "magnetic_order": "none"}, "notes_on_the_results": {"notes": ["Charges from +3 to −1 were calculated, in a supercell of 120 atoms whose images lie 11.3 Å apart. There, at one mean-value k-point, away from Γ, VASP relaxed ten defect structures with PBEsol, and then, with r²SCAN+rVV10, the best at each charge that the defect held. A relaxation stops, often at its first step in the second functional, once it is predicted to gain under 4 meV more in the first or 8 meV in the second, and that gain is counted. One that runs out of steps may have up to 50 meV left. The size correction (after Kumagai and Oba) uses a static permittivity of 4.5 to 7.3 by axis. Of two sites it is on the one that is lowest at a charge of +1, by 0.23 eV in PBEsol. Its other charges were started only there, and on another site its levels may differ. Of the five sites that H has, only three were calculated.", "VASP then ran DD-RSH-CAM on three of the defect's structures and on the perfect cell, with the atoms held. Those are the states that were stable in r²SCAN or might become so, and the hybrid hasn't tested any other charge. The valence-band top is the perfect cell's highest level, moved by r²SCAN's step from its k-point to the true top, and the gap of 6.6 eV is DD-RSH-CAM's by our DFT code. DD-RSH-CAM's share of exact exchange falls from 100% at short range to 35% at long range, which is the inverse of the crystal's electronic permittivity, and is half way between at 0.4 Å.", "As the Fermi level rises through the gap, the defect's charge goes from +1 to −1. (+1/−1) lies 2.32 eV above the valence-band top and 4.30 eV below the conduction-band bottom. It takes more than one electron at once, but there the charge 0 lies 0.00 eV higher, so near that a negative U isn't shown.", "Counting from the valence-band top, the study from r²SCAN+rVV10's energies, in HSE06's gap of 4.8 eV, has (+1/0) at 1.07 eV; (0/−1) at 1.18 eV. That puts (+1/0) 3.70 eV and (0/−1) 3.59 eV below HSE06's conduction-band bottom.", "At a charge of +1, its nearest N (at first 1.06 Å away) moves about 0.5 Å inwards, and one N and one O have formed a bond of 1.43 Å. At a charge of −1, its nearest N (at first 1.06 Å away) moves about 0.35 Å outwards.", "At a charge of +1, DD-RSH-CAM leaves a force of 1.6 eV/Å, net of any in the perfect cell, on an atom, so that state might gain up to some tenths of an eV by relaxing.", "It didn't settle on every site, so a lower one may have been missed."], "on_the_method": {"known_error": "This sort of defect wasn't checked systematically, but donors' levels deeper than 0.1 eV were 0.4 eV from measured ones on average, and anion vacancies' 0.2 eV."}}, "run_times": {"this_property": ["Our DFT code, r²SCAN DFPT permittivity and Born charges with their ground state (40 atoms, 24 k-points, further k-points of its own for the field's response): 10 s on 16 vCPUs (AMD EPYC).", "Our DFT code, RPA@r²SCAN dielectric matrix at one q-point with its ground state (40 atoms, 3 k-points, 1,608 empty bands, 150 eV screening cutoff): 64 s on 16 vCPUs (Intel Xeon).", "Our DFT code, DD-RSH-CAM single point (40 atoms, 24 k-points): 2.9 min on 16 vCPUs (Intel Xeon).", "Our DFT code, DD-RSH-CAM's screened stand-in single point with band energies (40 atoms, 24 k-points, bands at 3 k-points): 3.4 min on 16 vCPUs (Intel Xeon).", "Our DFT code, r²SCAN single point (40 atoms, 24 k-points): 20 s on 4 vCPUs (AMD EPYC).", "Our DFT code, r²SCAN single point (40 atoms, 120 k-points): 12 s on 16 vCPUs (AMD EPYC).", "Our DFT code, r²SCAN single point with band energies, 3 runs (40 atoms, 24 k-points): from 8 s (bands at 22 k-points) to 10 s (bands at 64 k-points) on 16 vCPUs (AMD EPYC), summing to 27 s.", "Our DFT code, HSE06 single point with band energies (40 atoms, 24 k-points, bands at 3 k-points): 2.0 min on 16 vCPUs (AMD EPYC).", "Our DFT code, r²SCAN single point with band energies (40 atoms, 60 k-points, bands at 4 k-points): 7 s on 16 vCPUs (AMD EPYC).", "Our DFT code, r²SCAN DFPT Γ-point phonons, permittivity and Born charges with their ground state (40 atoms, 24 k-points, further k-points of its own for the field's response): 40 s on 16 vCPUs (AMD EPYC).", "pydefect, finite-size charge corrections, 11 runs: 2 to 5 s each on 4 vCPUs (AMD EPYC), summing to 33 s.", "Its runs, timed or not, include those on the perfect crystal, and the semilocal search for the defect's structures."]}}